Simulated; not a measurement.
{"property": "adsorption energy", "adsorbate": "SiH(NMe2)3", "adsorbate_name": "tris(dimethylamino)silane", "adsorbate_formula": "C6H19N3Si", "surface": "TiN(111), with a full layer of O in the places of the next N", "series": ["Adsorption of the dimethylaminosilanes on TiN(111), with a full layer of O in the places of the next N, changing the number of amino groups", "Adsorption of SiH(NMe2)3 on TiN(111), changing how the surface is ended"], "definition": "The energy of the slab with one adsorbate, less those of the relaxed clean slab and the free adsorbate, so that a negative one means binding. It has no zero-point, thermal or spin–orbit term.", "method": "Plane-wave PAW DFT, with a dipole correction and Gaussian smearing of 0.2 eV, extrapolated to none. r²SCAN+rVV10 relaxed the slabs at a cutoff of 570 eV with a shifted 2×2 mesh, and their energies are single points with a shifted 3×3 mesh. rev-vdW-DF2 and vdW-DF2 each relaxed the lowest structure and its references again, with no search of its own (so a looser form may be lower in it) and with the slab scaled to its own lattice, at 510 eV (570 for vdW-DF2). The free adsorbate is in a box, at Γ with 0.01 eV of smearing, relaxed from a conformer that the learned potential OrbMol chose. The DFT code's cutoffs are the middle of a smooth edge, and its single points have its search for lower electronic states. The slab's runs have no spin.", "slab": "The slab was cut from the bulk crystal, with 7 atomic layers, of which 4 are Ti. The lowest 3 are held at the bulk's places. A held layer of O covers its back. Its cell has 48 Ti, 36 N and 24 O, and one adsorbate on one side, which is 1.08 per nm².", "search": "The learned potential PET-MAD with D3 and another learned potential proposed poses from 240 starts and 48 further moves. DFT took a few steps in 13 trials, and went on to relax 4. The search was for the whole molecule, and didn't look for its reactions, whose products may lie much lower. Starts were put in contact, so a barrier may lie between the gas and a structure here.", "known_errors": "This sort of face wasn't checked against measurements. On others r²SCAN+rVV10 mostly bound small adsorbates too strongly, with mean errors of 23% for atoms, radicals and CO on bare metals, 31% for other molecules there and 41% on bare conducting compounds. Against the RPA on its own structures, on Cu, Ru, Mo and TiN, r²SCAN+rVV10 bound molecules more strongly by 0.42 eV on average (44%, in 38 cases), and atoms and radicals by 0.45 eV (12%, in 17). rev-vdW-DF2 did so by 21% and 13%. In 70 random cases, two searches that were at least as thorough as this one differed by over 0.05 eV in five (by up to 1.2 eV, or about 50%), and in a sixth only one of them found a minimum with the molecule whole. So a lower structure is missed in a few per cent or more. In 25 cases, 1.3 to 2 times the area moved the energy by 0.02 eV on average (1%), and 0.19 at most. On ten metallic faces two more held layers moved CO's and O's energies by 0.06 eV on average (2%), and by 0.13 at most.", "notes": ["The full, ordered layer is an idealised ending."], "adsorption_energy_eV": {"r²SCAN+rVV10": -1.48, "rev-vdW-DF2": -1.28, "vdW-DF2": -1.81}, "agreement": "The 3 functionals agree on the sign. They span 0.53 eV, or 36% of r²SCAN+rVV10's value.", "lower_product_from_another_start": {"about": "So in r²SCAN+rVV10 the whole adsorbate is at best metastable. The barrier to this wasn't calculated and may be high, and other products may lie lower.", "binding": "Its Si is bonded to 1 O of the surface. It has rearranged. Within the adsorbate 1 Si–H bond opened and 1 N–H bond formed.", "energy_from_the_same_zero_eV": {"r²SCAN+rVV10": -1.99, "rev-vdW-DF2": -1.91, "vdW-DF2": -1.34}}, "in_r²SCAN+rVV10": {"geometry": {"about": "A bond here is a distance within 0.4 Å of the sum of two covalent radii, or 0.3 Å with H.", "binding": "2 of its N are each bonded to 1 Ti of the surface. Within the slab 3 Ti–N bonds opened.", "bonds_to_the_surface": {"adsorbate N (which had bonds to 2 C and 1 Si) to surface Ti (which had 3 N and 3 O among its neighbours)": {"ang": [2.26, 2.42], "bond_index_ICOBI": [0.37, 0.28]}}, "height_of_its_lowest_C_over_the_outermost_O_ang": 2.61, "its_most_changed_bonds_free_and_adsorbed_ang": {"Si–N": [[1.718, 1.772], [1.716, 1.764], [1.713, 1.687]], "C–N": [[1.447, 1.487], [1.446, 1.486], [1.445, 1.484], [1.449, 1.483]], "C–H": [[1.101, 1.088], [1.101, 1.09], [1.099, 1.089], [1.098, 1.088]]}, "largest_move_in_the_slab_but_for_H_ang": {"Ti": 1.7}, "shortest_distance_to_its_periodic_images_ang": 3.96}, "parts_of_the_energy_eV": {"straining_the_slab": 1.7, "straining_the_adsorbate": 0.81, "between_its_periodic_images_without_the_slab": -0.03, "joining_the_two_in_those_shapes": -3.96}, "rVV10's_term_within_the_whole_eV": -0.68, "bader_charges_e": {"net_on_the_adsorbate's_atoms": 0.22, "at_its_closest_bonds_before_and_after": {"adsorbate N (which had bonds to 2 C and 1 Si)": [-1.53, -1.51], "surface Ti (which had 3 N and 3 O among its neighbours)": [2.09, 2.18]}}, "dipole_of_the_free_adsorbate_debye": 0.69, "work_function_clean_and_covered_eV": [5.64, 2.56], "d_band_centre_of_the_clean_site_from_the_fermi_level_eV": {"Ti": 0.69}, "other_relaxed_structures": [{"binding": "1 of its N is bonded to 1 Ti of the surface. Within the slab 3 Ti–N bonds opened.", "closest_bonds": ["adsorbate N (which had bonds to 2 C and 1 Si) to surface Ti (which had 3 N and 3 O among its neighbours), 2.11 Å"], "energy_from_the_same_zero_eV": -1.37}, {"binding": "No atom of it is within bonding distance of the surface, and it has no ordinary hydrogen bond.", "energy_from_the_same_zero_eV": -0.75}], "structure": {"about": "In Å, from the slab's nearest atom, with z along the outward normal.", "cell_ang": [[10.347, 0.0, 0.0], [-5.174, 8.961, 0.0], [0.0, 0.0, 30.0]], "adsorbate": ["Si -1.15 3.14 3.73", "H -1.77 2.70 5.01", "C 0.67 4.33 5.43", "N 0.17 4.13 4.08", "C 1.00 4.77 3.07", "H 1.68 3.92 5.54", "H 0.03 3.84 6.16", "H 0.71 5.40 5.67", "H 0.62 4.59 2.06", "H 2.03 4.39 3.10", "H 1.03 5.86 3.22", "C -2.31 5.44 2.72", "N -2.33 3.96 2.69", "C -3.73 3.49 2.86", "H -2.51 5.81 3.73", "H -3.08 5.82 2.04", "H -1.35 5.82 2.38", "H -4.35 3.93 2.08", "H -4.11 3.80 3.84", "H -3.80 2.41 2.78", "C 0.64 1.43 2.64", "N -0.80 1.79 2.66", "C -1.58 0.55 2.90", "H 1.24 2.26 2.28", "H 0.79 0.59 1.96", "H 0.98 1.15 3.65", "H -1.30 0.10 3.86", "H -2.65 0.75 2.91", "H -1.38 -0.16 2.10"], "nearest_atoms_of_the_slab": ["O 0.00 0.00 0.00", "Ti -1.70 2.97 0.75", "O -5.17 3.00 0.01", "O -2.56 4.44 0.05", "O 0.00 5.98 0.01", "O 0.01 3.02 0.14", "O -2.58 7.47 -0.01", "O 2.60 1.50 -0.01", "O -2.59 -1.50 0.00", "O -2.59 1.51 0.16", "O 2.59 4.49 0.00", "O -5.16 5.98 0.00", "Ti 0.83 4.50 -1.05", "Ti 0.83 1.51 -1.04", "Ti -1.70 0.05 -1.04", "Ti -4.27 4.46 -1.04", "Ti -1.70 5.94 -1.04", "Ti 0.87 -1.47 -0.90", "N -0.83 4.54 -2.24", "N -3.50 2.99 -2.24", "N -0.83 1.46 -2.22"]}}, "as_the_other_functionals_relaxed_it": {"rev-vdW-DF2": {"lattice_longer_by_percent": 0.1, "bond_from_its_N_to_Ti_ang": 2.28}, "vdW-DF2": {"lattice_longer_by_percent": 2.5, "bond_from_its_N_to_Ti_ang": 2.32}}, "orbital_levels_from_the_vacuum_eV": {"about": "An empty level within 1.2 eV of the vacuum is left out.", "r²SCAN+rVV10": {"free_adsorbate": {"highest_filled": -4.91}}}, "runs_below": "They are those on the slab with its adsorbate, and any that ran out of memory. The references' had like inputs, and are left out with their warnings. The first steps were stopped after six on purpose, which the DFT code can call a failure.", "run_times": ["relaxations with a learned potential, and not DFT (137 atoms): 46 s on one shared H100.", "search for poses with the learned potential PET-MAD-S 1.6.0 and D3 (137 atoms): 2,102 s on 16 vCPUs (AMD EPYC).", "r²SCAN+rVV10 first steps from several poses in the DFT code, 4 runs (137 atoms): 368 to 1,685 s each on 8 vCPUs (AMD EPYC, Intel Xeon).", "r²SCAN+rVV10 relaxation, 4 runs (137 atoms): 182 to 565 s each on 8 vCPUs (AMD EPYC, Intel Xeon).", "run in the DFT code that needed more memory, 2 runs: 558 to 1,053 s each on 8 vCPUs (AMD EPYC, Intel Xeon).", "r²SCAN+rVV10 single point (137 atoms): 470 s on 16 vCPUs (AMD EPYC).", "r²SCAN+rVV10 single point, 3 runs (137 atoms): 455 to 606 s each on 8 vCPUs (AMD EPYC).", "rev-vdW-DF2 relaxation, 2 runs (137 atoms): 583 to 645 s each on 8 vCPUs (Intel Xeon).", "rev-vdW-DF2 single point, 2 runs (137 atoms): 130 to 219 s each on 8 vCPUs (AMD EPYC, Intel Xeon).", "vdW-DF2 relaxation, 2 runs (137 atoms): 471 to 518 s each on 8 vCPUs (AMD EPYC).", "vdW-DF2 single point, 2 runs (137 atoms): 163 to 225 s each on 8 vCPUs (AMD EPYC, Intel Xeon)."]}